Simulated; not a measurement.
{"material": "Al0.75Sc0.25N with Ti on 12.5% of the cation sites and compensating vacancies on 4.17% of the cation sites, stress-free", "wanted": "its permittivity, stiffness and piezoelectric constants", "series": ["Wurtzites with 6 Ti on cation sites and 2 cation vacancies, in a cell of 48 formula units, stress-free: the host changes", "Al0.75Sc0.25N with 6 X on cation sites and 2 cation vacancies, in a cell of 48 formula units, stress-free: the element X changes", "Al0.75Sc0.25N with 3n Ti on cation sites and n cation vacancies, in a cell of 48 formula units, stress-free: the number n changes"], "method": "Plane-wave PAW DFT in our DFT code, at 0 K, in a neutral periodic cell of 48 formula units, Al28Sc12Ti6N48, with a smooth cutoff centred at 570 eV (510 in HSE06). Structures were searched with the learned potential PET-MAD, and relaxed on the forces of r²SCAN+rVV10. The cations are in one fixed quasi-random arrangement. Vacancies and guest anions are on the lowest sites that a search of the stress-free phase found. The cell's a and c are relaxed, and it keeps its hexagonal shape. Values in r²SCAN, PBEsol, LDA and HSE06 are each relaxed again in that functional, on its own lattice. Gaps are between the last filled and the first empty level on four k-points that include Γ, after a search for lower electronic states. Optical permittivities and Born charges are by perturbation theory, on k-points that our DFT code refines. The ions' harmonic response, the stiffness and the Berry phases are by finite differences on the k-point (¼, ¼, ¼), and in HSE06 on those four points.", "definitions": "Permittivities are relative and at fixed strain, stiffnesses are at fixed field, and piezoelectric constants are the proper ones. All are those of one domain, with no part from moving walls, hopping defects or a change of phase. Axis 3 is c, from a cation to the anion that it bonds along c, and the tensors are averaged about it. d33f = e33/C33 and e31f = e31 − e33·C13/C33 are a clamped film's, kt² = e33²/(e33² + ε₀·ε33·C33), and the sound speed is the longitudinal one at open circuit. The effective polar frequency is that at which one vibration with all the Born charges' strength would give the ions' part of the permittivity. The shifts are means along axis 3, for a field or a strain along it, and linearity is tested only there. Coordinations are Hoppe's effective ones.", "known_errors": ["Mean errors of r²SCAN+rVV10 against measurements at room temperature, with marks that were set beforehand: undoped wurtzites' stiffness, 5% on 15 values (mark 10%); undoped wurtzites' piezoelectric constants, 17% on 6 values (mark 20%); undoped wurtzites' static permittivity, 8% on 5 values (mark 15%); AlScN's stiffness, 5% on 14 values (mark 10%) and 8% on 6 changes with doping (mark 50%); AlScN's piezoelectric constants e, 10% on 11 values (mark 20%) and 22% on 2 changes with doping (mark 50%); AlScN's piezoelectric constants d, 13% on 7 values (mark 30%); d33 in wurtzite alloys other than AlScN, 57% on 4 values (mark 30%), which misses; their gain in d33, 37% on 6 changes with doping (mark 50%); AlN alloys' coupling, 36% on 7 values (mark 30%) and 65% on 2 changes with doping (mark 50%), which misses; AlN alloys' sound speed, 6% on 5 values (mark 7%) and 20% on 3 changes with doping (mark 50%); AlN alloys' static permittivity, 19% on 8 values (mark 20%); wurtzites' optical permittivity, 12% on 11 values (mark 10%) and 37% on 5 changes with doping (mark 50%), which misses.", "For AlN and its alloys alone, the sizes were off by these amounts: static permittivity −35 to +15% (9 values); constants e −13 to +24% (14 values); constants d −22 to +28% (9 values); coupling −4 to +94% (7 values); stiffness −16 to +14% (19 values); optical permittivity −6 to −3% (3 values).", "Most alloys' measured values are films' or resonators', and laboratories differ by up to about half, so that error may not all be the method's. Strained films, GaN's piezoelectric constants and hosts other than AlN, GaN and ZnO weren't checked against measurements.", "Against denser k-meshes, in three alloys, the semilocal permittivities, stiffnesses and e33 moved by 0.2% at most, and the shears' e by under 2%.", "In 8 polar cells VASP, along our DFT code's patterns of shifts, differed on average by 12.6% in the ions' part of ε33, 1.2% in e33 and 0.3% in C33.", "In 12 nitride alloys, the standard deviation between two or three quasi-random arrangements was 0 to 8% in e33, 1 to 12% in d33f and 0 to 5% in ε33."], "doubts": ["Some of these results are doubtful; see the notes after them."], "phases": {"wurtzite": {"static_permittivity_33": {"r²SCAN+rVV10": 19.9, "r²SCAN": 19.8, "PBEsol": 23.26, "LDA": 30.2, "HSE06": 19.69}, "static_permittivity_11": {"r²SCAN+rVV10": 10.42, "r²SCAN": 10.45, "PBEsol": 11.17, "LDA": 11.13, "HSE06": 10.18}, "optical_permittivity_33": {"r²SCAN+rVV10": 5.78, "r²SCAN": 5.74, "PBEsol": 6.47, "LDA": 6.53, "HSE06": 5.39}, "optical_permittivity_11": {"r²SCAN+rVV10": 5.39, "r²SCAN": 5.36, "PBEsol": 5.92, "LDA": 5.93, "HSE06": 5.08}, "e33_C_per_m2": {"r²SCAN+rVV10": 3.77, "r²SCAN": 3.71, "PBEsol": 4.34, "LDA": 5.47, "HSE06": 3.87}, "e31_C_per_m2": {"r²SCAN+rVV10": -0.66, "r²SCAN": -0.59, "PBEsol": -0.78, "LDA": -1.18, "HSE06": -0.59}, "e15_C_per_m2": {"r²SCAN+rVV10": -0.15, "r²SCAN": -0.15, "PBEsol": -0.14, "LDA": -0.12, "HSE06": -0.14}, "d33_pm_per_V": {"r²SCAN+rVV10": 48.8, "r²SCAN": 46.4, "PBEsol": 104.1, "LDA": 392.7, "HSE06": 53.7}, "d31_pm_per_V": {"r²SCAN+rVV10": -15.1, "r²SCAN": -14.1, "PBEsol": -32.5, "LDA": -124.9, "HSE06": -16.2}, "d15_pm_per_V": {"r²SCAN+rVV10": -1.4, "r²SCAN": -1.3, "PBEsol": -1.2, "LDA": -1.0, "HSE06": -1.2}, "d33f_pm_per_V": {"r²SCAN+rVV10": 24.05, "r²SCAN": 23.83, "PBEsol": 35.22, "LDA": 50.82, "HSE06": 25.91}, "e31f_C_per_m2": {"r²SCAN+rVV10": -3.75, "r²SCAN": -3.56, "PBEsol": -5.39, "LDA": -8.66, "HSE06": -3.91}, "thickness_coupling_kt2_percent": {"r²SCAN+rVV10": 34.0, "r²SCAN": 33.5, "PBEsol": 42.6, "LDA": 51.0, "HSE06": 36.5}, "C33_GPa": {"r²SCAN+rVV10": 157, "r²SCAN": 156, "PBEsol": 123, "LDA": 108, "HSE06": 149}, "C11_GPa": {"r²SCAN+rVV10": 296, "r²SCAN": 295, "PBEsol": 282, "LDA": 296, "HSE06": 299}, "C12_GPa": {"r²SCAN+rVV10": 162, "r²SCAN": 157, "PBEsol": 162, "LDA": 176, "HSE06": 160}, "C13_GPa": {"r²SCAN+rVV10": 128, "r²SCAN": 124, "PBEsol": 131, "LDA": 147, "HSE06": 128}, "C44_GPa": {"r²SCAN+rVV10": 113, "r²SCAN": 112, "PBEsol": 112, "LDA": 124, "HSE06": 116}, "sound_speed_along_c_km_per_s": {"r²SCAN+rVV10": 8.28, "r²SCAN": 8.25, "PBEsol": 7.85, "LDA": 7.81, "HSE06": 8.24}, "gap_eV": {"r²SCAN+rVV10": 2.45, "r²SCAN": 2.44, "PBEsol": 1.98, "LDA": 1.77, "HSE06": 3.38}, "lattice_constants_A": {"r²SCAN+rVV10": [3.299, 4.776], "r²SCAN": [3.3, 4.806], "PBEsol": [3.321, 4.685], "LDA": [3.313, 4.563], "HSE06": [3.301, 4.771]}, "what_explains_them_in_r²SCAN+rVV10": {"c_over_a": 1.448, "mean_u": 0.4191, "least_and_most_buckling_of_a_column_A": [0.13, 0.51], "volume_per_cation_site_A3": 22.51, "density_g_per_cm3": 3.464, "by_element": {"Al": {"coordination": 4.0, "bond_A": 1.899, "bader_charge_e": 2.5, "born_charge_11_33_e": [2.7, 2.85], "shift_against_N_pm_per_MV_per_cm": 0.39, "shift_against_N_pm_per_percent_of_strain": 1.51}, "Ti": {"coordination": 4.0, "bond_A": 1.953, "bader_charge_e": 2.05, "born_charge_11_33_e": [3.6, 4.16], "shift_against_N_pm_per_MV_per_cm": 0.93, "shift_against_N_pm_per_percent_of_strain": 2.89}, "Sc": {"coordination": 4.2, "bond_A": 2.096, "bader_charge_e": 1.89, "born_charge_11_33_e": [3.12, 3.49], "shift_against_N_pm_per_MV_per_cm": 0.63, "shift_against_N_pm_per_percent_of_strain": 2.01}, "N": {"coordination": 3.7, "bond_A": 1.938, "bader_charge_e": -2.19, "born_charge_11_33_e": [-2.81, -3.06]}}, "largest_shear_stress_that_the_held_shape_leaves_GPa": 0.6, "vacancies'_and_guest_anions'_sites": [{"what": "cation vacancy", "bonded_sites": ["N", "N", "N", "N"], "nearest_dopant_A": 3.1, "nearest_vacancy_A": 5.6}, {"what": "cation vacancy", "bonded_sites": ["N", "N", "N", "N"], "nearest_dopant_A": 3.1, "nearest_vacancy_A": 5.6}], "effective_polar_frequency_11_33_per_cm": [604, 390], "ions'_part_of_the_permittivity_33": {"linear": 14.12, "between fields of ±1 MV/cm": 14.12}, "with_the_ions_clamped": {"e33_C_per_m2": -0.35, "C33_GPa": 352}, "ions'_part_of_e33_C_per_m2": {"linear": 4.12, "between strains of ±0.5%": 4.13}}}}, "changes": {"from": "AlN with Sc on 25% of the cation sites, stress-free", "the wurtzite phase's static permittivity along c": {"r²SCAN+rVV10": 7.93, "r²SCAN": 7.82, "PBEsol": 10.46, "LDA": 17.62, "HSE06": 7.83, "methods_agree_on_the_sign": "yes"}, "the wurtzite phase's e33, in C/m²": {"r²SCAN+rVV10": 1.52, "r²SCAN": 1.54, "PBEsol": 1.98, "LDA": 2.98, "HSE06": 1.6, "methods_agree_on_the_sign": "yes"}, "the wurtzite phase's d33 with its plane clamped, in pm/V": {"r²SCAN+rVV10": 14.99, "r²SCAN": 15.17, "PBEsol": 24.67, "LDA": 39.98, "HSE06": 16.71, "methods_agree_on_the_sign": "yes"}, "the wurtzite phase's thickness coupling kt², in %": {"r²SCAN+rVV10": 17.9, "r²SCAN": 18.5, "PBEsol": 24.6, "LDA": 31.5, "HSE06": 19.9, "methods_agree_on_the_sign": "yes"}, "the wurtzite phase's C33, in GPa": {"r²SCAN+rVV10": -91, "r²SCAN": -95, "PBEsol": -101, "LDA": -122, "HSE06": -97, "methods_agree_on_the_sign": "yes"}}, "r²SCAN+rVV10_structure_of_the_wurtzite_phase": {"cell_A": [[9.898, 0.0, 0.0], [0.0, 11.429, 0.0], [0.0, 0.0, 9.552]], "fractional_positions": {"Al": "0.9978 0.0041 0.0075; 0.1622 0.2545 0.0252; 0.9956 0.1583 0.2539; 0.9929 0.0004 0.5087; 0.9953 0.1643 0.7607; 0.0014 0.4952 0.0081; 0.1537 0.9205 0.2580; 0.9969 0.5000 0.5013; 0.1588 0.7551 0.5139; 0.9891 0.6698 0.7580; 0.1577 0.9217 0.7548; 0.3340 0.1678 0.2623; 0.5102 0.4059 0.2675; 0.5100 0.2421 0.5027; 0.3361 0.4977 0.0208; 0.5008 0.7518 0.0033; 0.5087 0.9208 0.2615; 0.5079 0.7566 0.5079; 0.5026 0.9134 0.7518; 0.8394 0.2467 0.0066; 0.6682 0.1611 0.2565; 0.6701 0.0010 0.5124; 0.8327 0.2409 0.5091; 0.6745 0.1625 0.7564; 0.8368 0.7523 0.0113; 0.8315 0.9236 0.2583; 0.6762 0.6764 0.7601; 0.8394 0.9172 0.7554", "Ti": "0.1548 0.2534 0.4760; 0.1642 0.4157 0.7354; 0.9999 0.6689 0.2501; 0.8391 0.4165 0.7251; 0.6716 0.4972 0.9774; 0.8298 0.7532 0.4952", "Sc": "0.1580 0.7514 0.9830; 0.3291 0.0036 0.0039; 0.5006 0.2575 0.9910; 0.3301 0.9897 0.4865; 0.3279 0.1654 0.7333; 0.5155 0.4223 0.7011; 0.3335 0.6781 0.2407; 0.3286 0.4973 0.4588; 0.3360 0.6679 0.7378; 0.6713 0.9961 0.9917; 0.8331 0.4090 0.2676; 0.6630 0.6587 0.2417", "N": "0.9935 0.9986 0.2045; 0.1635 0.2269 0.2225; 0.9890 0.1575 0.4528; 0.1506 0.4126 0.4840; 0.9966 0.0034 0.7049; 0.1445 0.2494 0.6909; 0.0018 0.1675 0.9585; 0.1681 0.4178 0.9544; 0.9877 0.5146 0.2028; 0.1524 0.7634 0.2002; 0.0039 0.6637 0.4567; 0.1412 0.9103 0.4552; 0.0013 0.5123 0.7041; 0.1469 0.7573 0.7172; 0.9803 0.6562 0.9542; 0.1526 0.9280 0.9505; 0.3328 0.9979 0.2333; 0.5018 0.2421 0.2153; 0.3351 0.1733 0.4693; 0.5017 0.4002 0.4666; 0.3311 0.9828 0.7091; 0.5167 0.2398 0.7055; 0.3180 0.1781 0.9529; 0.4984 0.4332 0.9403; 0.3623 0.5022 0.2214; 0.5049 0.7681 0.1992; 0.3318 0.6912 0.4730; 0.5181 0.9157 0.4594; 0.3233 0.4940 0.6926; 0.5193 0.7532 0.7057; 0.3418 0.6614 0.9678; 0.4965 0.9072 0.9469; 0.6682 0.0001 0.2097; 0.8331 0.2338 0.2042; 0.6706 0.1602 0.4566; 0.8500 0.4021 0.4875; 0.6714 0.9972 0.7145; 0.8335 0.2383 0.7057; 0.6803 0.1717 0.9513; 0.8474 0.4055 0.9478; 0.6606 0.4810 0.1827; 0.8393 0.7618 0.2127; 0.6698 0.6860 0.4548; 0.8307 0.9229 0.4583; 0.6924 0.5146 0.7453; 0.8345 0.7556 0.7013; 0.6706 0.6760 0.9667; 0.8504 0.9080 0.9515"}}, "notes_on_the_results": {"doubts": ["The wurtzite phase's softest strain has a modulus of 63 GPa in r²SCAN+rVV10, 65 GPa in r²SCAN, 38 GPa in PBEsol, 12 GPa in LDA and 65 GPa in HSE06, so the constants d that involve it are uncertain.", "The methods disagree widely on the wurtzite phase's d33 with its plane clamped, in pm/V: from 23.83 to 50.82."]}, "run_times": ["one phase's search with PET-MAD, and its r²SCAN+rVV10 relaxations in our DFT code, 2 runs (94 atoms): 941 to 1,855 s each on 8 vCPUs (AMD EPYC).", "r²SCAN+rVV10 relaxations and responses to fields and strains, for 1 phase, in our DFT code (94 atoms): 828 s on 16 vCPUs (AMD EPYC).", "the phases relaxed again in r²SCAN, in our DFT code, with steps from PET-MAD (94 atoms): 96 s on 8 vCPUs (AMD EPYC).", "r²SCAN relaxations and responses to fields and strains, for 1 phase, in our DFT code (94 atoms): 429 s on 16 vCPUs (AMD EPYC).", "the phases relaxed again in PBEsol, in our DFT code, with steps from PET-MAD (94 atoms): 50 s on 8 vCPUs (AMD EPYC).", "PBEsol relaxations and responses to fields and strains, for 1 phase, in our DFT code (94 atoms): 472 s on 16 vCPUs (AMD EPYC).", "the phases relaxed again in LDA, in our DFT code, with steps from PET-MAD (94 atoms): 90 s on 8 vCPUs (AMD EPYC).", "LDA relaxations and responses to fields and strains, for 1 phase, in our DFT code (94 atoms): 480 s on 16 vCPUs (AMD EPYC).", "HSE06 relaxations and responses to fields and strains, for 1 phase, in our DFT code (94 atoms): 162 s on one H200."]}